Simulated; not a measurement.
{"formula": "NiPt2Au", "space_group": "R-3m", "property": "optical response and colour of a metal", "method": {"name": "r²SCAN", "program": "dft", "known_error": "In our tests on 21 metals, its reflectance near 633 nm missed the measured one by 4 percentage points in the median, but by 19 to 28 in copper, TiN and AuAl₂, and in an earlier test by 38 in VN."}, "notes": ["The spectrum is that of independent particles, without local fields or spin–orbit coupling. The free electrons' damping isn't calculated, but taken as 0.1 eV. The transitions between bands are smeared by 0.1 eV, and their lifetimes, which would smooth peaks and dips, are left out.", "A reflectance is a flat surface's at normal incidence, and the colour is that of its mirror reflection in daylight. They and ε are means over polarisations. The film is free-standing and has that mean ε, and the sunlight is AM1.5G. The sphere is far smaller than the wavelength, and a value for a range is a mean over photon energy.", "r²SCAN puts the filled d bands of Au too high, so any transitions from them begin too low, in a true metal by some tenths of an eV. These are the figures of the magnetic order that is given, and can change much with that order. The plasma energy and colour can be far off if the moments are false.", "The lowest plasmon is taken as the first energy at which ε₁ rises through zero with an ε₂ under 2, or under 5 if that zero is sharp. The strongest peak of energy loss can lie far higher. Over 8 eV ε₁ often grazes zero, so the plasmon can be many eV wide, and another zero could have counted. Its energy hasn't been tested against measurement.", "The remaining notes are on the crystal's structure and ground state.", "r²SCAN can give a metal moments that are too large, or that the real one lacks, and can choose the wrong order."], "structure": {"cell": {"a": 2.774, "c": 26.977}, "sites": [["Ni", "3a", 0, 0, 0], ["Pt", "6c", 0, 0, 0.2583], ["Au", "3b", 0, 0, 0.5]], "relaxed_in": "r²SCAN", "starting_structure": "a calculated one from the Alexandria database"}, "values": {"unscreened_plasma_energy_of_free_electrons_eV": 6.99, "least_unscreened_plasma_energy_over_polarisations_eV": 5.36, "polarisation_of_plasmon_and_onset": "across c", "lowest_plasmon_eV": 23.03, "interband_onset_eV": null, "reflectance_percent": {"450 nm": 59, "550 nm": 66, "633 nm": 69, "650 nm": 70}, "permittivity_at_633_nm": {"ε1": -14, "ε2": 19}, "interband_ε2": {"0.5 eV": 47, "0.75 eV": 53, "1 eV": 43, "1.25 eV": 33, "1.5 eV": 28, "2 eV": 18, "3 eV": 13, "5 eV": 4.9}, "plasmonic_quality_−ε1/ε2_at_633_nm": 0.71, "colour_CIELAB": {"L*": 85, "a*": 0, "b*": 6, "C*": 6}, "sunlight_absorbed_by_an_opaque_piece_percent": 28, "daylight_through_a_10_nm_film_percent": 23, "width_of_hyperbolic_range_eV": 0.0, "absorption_of_a_small_sphere_in_water_um2_per_um3": {"400 to 700 nm": 16, "700 to 1350 nm": 3.2}, "mean_interband_ε2_from_800_to_2500_nm": 41}, "ground_state": {"method": "r²SCAN", "program": "dft", "energy_above_hull_meV_per_atom": 27, "magnetic_order": "ferromagnetic"}, "notes_on_the_results": {"notes": ["The free electrons' plasma energy is 6.99 eV (7.7 across c and 5.4 along c). The plasmon is given for light polarised across c, where the crystal conducts best. That polarisation's ε₁ first rises through zero at 6.10 eV, but with an ε₂ of 4.5 that is too damped to count as a plasmon. With such a loss a zero counts only if its width is under a fifth of its energy, and this one's width is 4.23 eV. The lowest zero that is sharp, or has little loss, is the plasmon at 23.03 eV.", "For light polarised across c, the ε₂ of the transitions between bands is already over 1 at 0.3 eV, the lowest energy that is looked at, so no onset is given. A clear window, in which it stays under 1 just above the plasmon, is looked for only where the plasmon lies under 5 eV.", "The absorption of a small sphere of it in water has no strong, clear peak between 0.5 and 5 eV, but rises to 90 μm² per μm³ by 5 eV. The sphere's plasmon needs ε₁ near −3.5 and a small ε₂.", "From 7.81 eV to 8 eV, the highest that is looked at, ε₁ is negative for one polarisation and positive for another, and that is the widest of several such stretches. But to count as hyperbolic it has to be larger in size than ε₂ in both, and no such range is 0.05 eV wide. Within that stretch it comes nearest at 7.99 eV, where ε is −0.10 + 4.3i across c and 0.43 + 4.3i along c."]}, "run_times": {"this_property": ["r²SCAN single point with independent-particle optics (4 atoms, 3,456 k-points, 74 bands, k·p interpolation between the k-points, spin-polarised): 2.1 min on 4 vCPUs (AMD EPYC)."]}}